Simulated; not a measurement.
{"formula": "Ta2NiSe6", "space_group": "C2/m", "property": "electric field gradients and quadrupole couplings", "method": {"name": "r²SCAN+rVV10", "program": "our DFT code", "known_error": "In our tests on 74 crystals, 83 quadrupole couplings of various elements lay typically 10% from the measured ones, and within 25% four times in five, though small ones can be far off."}, "notes": ["The gradients are for atoms at rest. Vzz is the tensor's principal value of largest size. A coupling is the size of eQVzz/h, for the isotope's tabulated quadrupole moment Q (Stone, IAEA, INDC(NDS)-0833, 2021). A site's number counts its element's sites in the structure's order.", "Spin–orbit coupling is left out, which can move the gradients at and beside Ta. In our tests it moved some heavy elements' by next to nothing, and Bi's in Bi₂Se₃ by over half.", "The gradient at Ni is less sure than the known error says. In our repeats of gradients over 0.3 × 10²¹ V/m² that passed our other checks, our DFT code's and VASP's sizes differed by over a quarter at 17 of 48 sites of Ni and 12 of 44 of Ir, against 4% of all others."], "caution": "Some of these results are doubtful; see the notes after them.", "structure": {"cell": {"a": 12.641, "b": 3.394, "c": 10.414, "beta": 118.27}, "sites": [["Ni", "2a", 0, 0, 0], ["Ta", "4i", 0.3218, 0, 0.7128], ["Se", "4i", 0.0037, 0, 0.2255], ["Se", "4i", 0.2077, 0, 0.1184], ["Se", "4i", 0.3411, 0, 0.4621]], "relaxed_in": "r²SCAN+rVV10", "starting_structure": "a calculated one from the Alexandria database"}, "values": {"sites": {"Ni": {"Vzz_1e21_V_per_m2": -9.14, "asymmetry": 0.17, "Vzz_axis": "along b", "isotope": "61Ni", "quadrupole_coupling_size_MHz": 35.8, "highest_NQR_line_MHz": 18.0}, "Ta": {"Vzz_1e21_V_per_m2": -9.11, "asymmetry": 0.89, "isotope": "181Ta", "quadrupole_coupling_size_MHz": 698, "highest_NQR_line_MHz": 137}, "Se1": {"Vzz_1e21_V_per_m2": -12.8, "asymmetry": 0.81}, "Se2": {"Vzz_1e21_V_per_m2": 10.3, "asymmetry": 0.28}, "Se3": {"Vzz_1e21_V_per_m2": -4.27, "asymmetry": 0.11}}}, "ground_state": {"method": "r²SCAN+rVV10", "program": "our DFT code", "energy_above_hull_meV_per_atom": 10, "magnetic_order": "none"}, "notes_on_the_results": {"notes": ["By Löwdin's projections, Ni's d orbitals hold 8.82 electrons, and dxy + dx²−y² − (dxz + dyz)/2 − dz² is −0.57, with z along the axis of Vzz. These counts move charge from anions to cations, so they compare only between sites with like neighbours, and to about 0.03 electron. A positive imbalance makes Vzz more positive, but uneven p orbitals, which aren't counted, often outweigh it.", "At Ta, Se1, Se2 and Se3, a coarser mesh of k-points may change the gradient by up to a quarter, or by 0.04 × 10²¹ V/m² where it is small.", "Where the asymmetry is near 1, Vzz's sign and axis say little."]}, "run_times": {"this_property": ["Our DFT code, r²SCAN+rVV10 single point with electric field gradients, 2 runs (9 atoms): 25 s (1,080 k-points) and 50 s (2,100 k-points) on 16 vCPUs (AMD EPYC).", "Our DFT code, r²SCAN+rVV10 single point (9 atoms, 480 k-points): 21 s on 16 vCPUs (AMD EPYC).", "Together these used 26 vCPU-minutes."]}}